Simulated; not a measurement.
{"formula": "Cs3Sb2Cl9", "space_group": "P-3m1", "property": "the gap in a hybrid made for molecules, with unscreened exchange at long range", "method": {"name": "a long-range corrected hybrid, starting from the crystal as relaxed in r²SCAN+rVV10", "program": "dft", "settings": {"hybrid": "CAM-B3LYP"}, "run_in": "CAM-B3LYP", "as_run": ["The DFT code calculated the crystal as relaxed in r²SCAN+rVV10, with no atom moved, in CAM-B3LYP, which has 19% exact exchange at short range and 65% at long range, with parameters fitted to molecules."], "in_general": "CAM-B3LYP (Yanai et al., 2004) and LC-ωPBE (Vydrov and Scuseria, 2006) lack a crystal's screening. Spin–orbit coupling and zero-point motion are left out. Allowing for those, in our tests CAM-B3LYP's gaps were 1 to 3 eV too wide in semiconductors and main-group oxides, and LC-ωPBE's 4 to 5, reaching 5 and 7 with partly filled d shells. CAM-B3LYP was within about 1 eV in alkali halides and alkaline-earth fluorides. The DFT code gives the levels and the moments. Our own scripts find the band edges, taking levels between the k-mesh's points from a like hybrid of shorter range."}, "notes": ["The DFT code calculated the crystal as relaxed in r²SCAN+rVV10, with no atom moved, in CAM-B3LYP, which has 19% exact exchange at short range and 65% at long range, with parameters fitted to molecules."], "structure": {"cell": {"a": 7.497, "c": 9.232}, "sites": [["Cs", "1a", 0, 0, 0], ["Cs", "2d", "1/3", "2/3", 0.3311], ["Sb", "2d", "1/3", "2/3", 0.8094], ["Cl", "3e", 0.5, 0, 0], ["Cl", "6i", 0.1714, 0.8286, 0.6611]], "relaxed_in": "r²SCAN+rVV10", "starting_structure": "a measured one from the Crystallography Open Database"}, "values": {"band_gap_by_CAM-B3LYP_in_eV": 5.48}, "notes_on_the_results": {"notes": ["Band gap (CAM-B3LYP): 5.48 eV, indirect, from Γ to a point near k = (0, 0.17, 0.42). The least direct gap is 5.57 eV, at Γ. r²SCAN+rVV10's own gap is 2.44 eV, and its least direct gap is 2.53 eV. Here k is in the reciprocal axes of the conventional cell."]}, "run_times": {"this_calculation": ["CAM-B3LYP single point (14 atoms, 18 k-points): 54 s on 16 vCPUs (AMD EPYC).", "The DFT code, double-range-separated hybrid single point with band energies (14 atoms, 18 k-points, bands at 3 k-points): 70 s on 16 vCPUs (AMD EPYC).", "Together these used 33 vCPU-minutes."]}}